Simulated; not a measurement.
{"formula": "NaYPd6O8", "space_group": "Pm-3", "property": "electric field gradients and quadrupole couplings", "method": {"name": "r²SCAN", "program": "dft", "known_error": "In our tests on 74 crystals, 83 quadrupole couplings of various elements lay typically 10% from the measured ones, and within 25% four times in five, though small ones can be far off."}, "notes": ["The gradients are for atoms at rest. Vzz is the tensor's principal value of largest size. A coupling is the size of eQVzz/h, for the isotope's tabulated quadrupole moment Q (Stone, IAEA, INDC(NDS)-0833, 2021)."], "caution": "The crystal's structure or ground state is in some doubt; see the notes after the results.", "values": {"sites": {"Na": {"Vzz_1e21_V_per_m2": 0.0}, "Y": {"Vzz_1e21_V_per_m2": 0.0}, "Pd": {"Vzz_1e21_V_per_m2": null}, "O": {"Vzz_1e21_V_per_m2": -11.9, "asymmetry": 0.0, "Vzz_axis": "along ⟨111⟩", "isotope": "17O", "quadrupole_coupling_size_MHz": 7.38, "highest_NQR_line_MHz": 2.21}}}, "structure": {"cell": {"a": 5.754}, "sites": [["Na", "1a", 0, 0, 0], ["Y", "1b", 0.5, 0.5, 0.5], ["Pd", "6f", 0.2489, 0, 0.5], ["O", "8i", 0.2586, 0.2586, 0.2586]], "relaxed_in": "r²SCAN", "starting_structure": "a calculated one from the Materials Project"}, "ground_state": {"method": "r²SCAN", "program": "dft", "energy_above_hull_meV_per_atom": 0, "magnetic_order": "none"}, "notes_on_the_results": {"notes": ["In 10²¹ V/m², Vzz comes out as −9.46 (asymmetry 0.01) at Pd. That isn't given as a value, since it's what is left of large parts that cancel, on which our codes have disagreed.", "Among the atoms of O, Vzz lies along 4 different directions.", "By Löwdin's projections, O's p orbital along the axis of Vzz holds 1.84 electrons, and the two across it 1.56 each on average. These counts move charge from anions to cations, so they compare only between sites with like neighbours, and to about 0.03 electron. In our tests such counts followed large changes of a gradient, but not always those of about 10%.", "The remaining notes are on the crystal's structure and ground state.", "The ground state's bands, in r²SCAN, touch or overlap only slightly, and that functional can close a real gap."]}, "run_times": {"this_property": ["r²SCAN single point with electric field gradients (16 atoms, 1,024 k-points): 9 s on 16 vCPUs (Intel Xeon).", "r²SCAN single point with electric field gradients (16 atoms, 432 k-points): 13 s on 4 vCPUs (AMD EPYC).", "r²SCAN single point (16 atoms, 432 k-points): 15 s on 4 vCPUs (AMD EPYC).", "Together these used 4.3 vCPU-minutes."]}}